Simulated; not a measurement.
{"formula": "Cs2SrP4O12", "space_group": "I-4", "property": "relaxed structure and formation energy", "method": {"name": "r²SCAN", "program": "dft", "known_error": "On oxides and halides in our tests, it missed measured formation enthalpies by 0.07 eV per atom and volumes by 1% on average. Its competing phases and elements may have used any of our builds. Put on one zero, their energies agreed within 0.13 meV per atom in nine of ten, but about one magnetic run in fifty ended in another state."}, "notes": ["A learned potential took the relaxation's first steps, and DFT finished it. No distortion of lower symmetry was looked for, except any that an order of spins or orbitals brings, so the crystal may be unstable against one.", "The hull is built from a list of measured and predicted phases of these elements, in the same method. Most of those were relaxed by a learned potential and then loosely by DFT, which in a few left the potential's cell as it was.", "A label such as O1 counts that element's sites, in the structure's order.", "The formation energy is relative to bcc Cs, fcc Sr (ferromagnetic in r²SCAN, unlike the real metal; the moments lower that metal by about 8 meV per Sr atom), black P (measured enthalpies usually start from red P or else from white P, which lies higher) and O₂ molecules.", "Our list of phases has no other structure of this formula, so none was compared.", "The gap in r²SCAN is typically 20 to 30% too narrow, by our tests."], "values": {"formation_energy_eV_per_atom": -2.589, "energy_above_hull_meV_per_atom": 0, "cohesive_energy_eV_per_atom": 5.26, "band_gap_eV": 6.43, "gap_is_direct": false, "least_direct_gap_eV": 6.48, "density_g_per_cm3": 3.44, "volume_Å3_per_atom": 17.02, "magnetic_order": "none", "dimensions_of_bonding": 3, "is_polar": false, "nearest_neighbours_Å": {"P–O": 1.48, "Sr–O": 2.62, "Cs–O": 3.0}, "neighbours": {"Cs": "10 O (8 at 3.00 to 3.15 and 2 at 3.67 Å) and 1 Cs at 3.67 Å [2 more O at 4.22 Å]", "Sr": "8 O (4 at 2.62 and 4 at 2.71 Å) [SrO₈ triangular dodecahedron]", "P": "4 O (1 at 1.48, 1 at 1.49 and 2 at 1.62 Å)", "O1": "2 P at 1.62 Å (128° apart) and 1 Cs at 3.11 Å", "O2": "1 P at 1.48 Å, 1 Sr at 2.71 Å and 2 Cs at 3.00 and 3.67 Å", "O3": "1 P at 1.49 Å, 1 Sr at 2.62 Å and 2 Cs at 3.13 and 3.15 Å"}, "shortest_distances_of_other_pairs_Å": {"Cs–P": 3.77, "Cs–Sr": 4.0}, "lowest_mixture_of_other_formulas": [{"formula": "CsPO3", "space_group": "P2_1/c", "share_of_atoms": 0.526, "formation_energy_eV_per_atom": -2.452, "structure_is_from": "the Materials Project"}, {"formula": "SrP2O6", "space_group": "P2_1/c", "share_of_atoms": 0.474, "formation_energy_eV_per_atom": -2.736, "structure_is_from": "the Materials Project"}], "energy_above_that_mixture_meV_per_atom": -2}, "structure": {"cell": {"a": 7.835, "c": 10.534}, "sites": [["Cs", "4e", 0, 0, 0.1741], ["Sr", "2c", 0, 0.5, 0.25], ["P", "8g", 0.1598, 0.2043, 0.5241], ["O", "8g", 0.0387, 0.8149, 0.5659], ["O", "8g", 0.1429, 0.6808, 0.0576], ["O", "8g", 0.1829, 0.7401, 0.3567]], "relaxed_in": "r²SCAN", "before_relaxation": {"source": "a guess, made by putting other elements into another crystal's structure, and relaxing or resizing it with learned potentials", "space_group": "I-4", "cell": {"a": 7.868, "c": 10.566}, "sites": [["Cs", "4e", 0, 0, 0.1751], ["Sr", "2c", 0, 0.5, 0.25], ["P", "8g", 0.1632, 0.2018, 0.5216], ["O", "8g", 0.0341, 0.8144, 0.5656], ["O", "8g", 0.1488, 0.6831, 0.0629], ["O", "8g", 0.1834, 0.7353, 0.3602]]}}, "notes_on_the_results": {"notes": ["Through its 8 O, Sr shares corners with 8 P. Through its 4 O, P shares corners with 2 Sr and 2 P (P–O–P 128°). That count leaves out Cs.", "The relaxed crystal is itself among the listed phases, one built by analogy with a form of K₂SrP₄O₁₂.", "No moments survive from a start with parallel spins.", "The band gap is indirect, from the zone-boundary point k = (0.5, 0, 0.5) to Γ. The least direct gap lies at Γ. Here k is in the reciprocal axes of the conventional cell."]}, "run_times": {"relaxation_and_ground_state": ["The learned potential PET-MAD, first guess at the structure, which DFT may not use (19 atoms): 14 s on 4 vCPUs (AMD EPYC).", "r²SCAN single point, 2 runs (19 atoms): 15 s (3×3×3 k-mesh, spin-polarised) and 24 s (5×5×5 k-mesh) on 4 vCPUs (AMD EPYC).", "r²SCAN relaxation (19 atoms, 3×3×3 k-mesh, 6 steps): 29 s on 4 vCPUs (Intel Xeon).", "r²SCAN single point with band energies (19 atoms, 3×3×3 k-mesh, bands at 45 k-points): 12 s on 16 vCPUs (AMD EPYC).", "r²SCAN single point with band energies (19 atoms, 3×3×3 k-mesh, bands at 25 k-points): 39 s on 4 vCPUs (Intel Xeon).", "Together these used 11 vCPU-minutes."]}}